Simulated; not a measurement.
{"material": "amorphous Be₀.₇Si₀.₃O₁.₃ on monolayer WS₂", "family": "amorphous insulators on monolayer channels", "design": {"channel": "WS2", "host": "Be", "guest": "Si", "share": 0.3, "nitrogen": 0}, "what": "one periodic stack of amorphous Be₀.₇Si₀.₃O₁.₃ and monolayer WS₂, with two interfaces", "formula": "Be45W12H8O87S24Si19", "method": "A stack is periodic, with one perfect trigonal prismatic sheet of 12 formula units between the two faces of a film of the insulator. The film was melted and quenched alone by the learned potential PET-MAD, with every mass set to 25 u, and four hydrogens on each face, which extra anions balance (two H₂O in an oxide). Restraints kept it within 21 Å, the anions apart, and each hydrogen on an anion near its face. That potential, with D3's dispersion, laid the sheet on the film and set the stack's height. Then r²SCAN+rVV10 relaxed its atoms for up to about eight steps at Γ, and r²SCAN at one other k-point lined up the sheet and the film's middle by the potentials at their atoms. The insulator's edges are medians over 6 cells of the glass alone, which PET-MAD quenched and r²SCAN relaxed. They are from PBE0 with 1/ε∞ of exact exchange, in one snapshot of PET-MAD's zero-point and 300 K vibrations. The sheet is cut from the 2H crystal, as r²SCAN+rVV10 relaxes that. Its edges are the free sheet's in HSE06, each moved as spin–orbit coupling moves r²SCAN's. The code is our DFT code, but for the crystal, the spin–orbit shifts and the glass's ε∞, which are VASP's.", "check_against_measurements": {"summary": "This method failed its check, against 20 barriers for holes by photoemission on MoS₂ and WS₂ of one or more layers. A change of insulator was 1.31 eV off (root mean square), where 0.5 was allowed and predicting no change gives 1.28. The values were 1.0 eV off, and the worst, one each of TiO₂ and ZnO, 2.5 eV. Three changes of channel on silica were 0.95 eV off, against 0.57. Six conduction edges by internal photoemission were from 0.4 eV too low to 1.4 eV too high. These figures are from before hydrogen was tethered to the anions in the melt. The channel's gap, which the barrier for electrons subtracts, is unchecked, as are the density, the permittivity and the bonds.", "properties": {}}, "caveats": ["The barriers rest on the dipoles of the film's faces, which the potential and the assumed amount of hydrogen set, and the standard errors leave that out. The potential feels no long-range field, and nothing keeps a film unpolarised. So a stack's barriers are for the film's middle, between faces whose own can differ by 2 eV. An insulator that is grown on a sheet may meet it quite differently, and its screening of the sheet's gap isn't included.", "A stack has a gap if r²SCAN gives it over 0.3 eV at its one k-point. The others are averaged in, and the mean is unsound if they are the majority.", "By our own rule, a cell is partly crystallised if its cations' strongest Bragg peak is over half a perfect crystal's. Glassy ones have 0.15 to 0.4 of it, and some lie between.", "The hybrid's gaps of these glasses can miss those of real films by about 2 eV either way. Silica's is 9.9 eV against a measured 8.9 (Afanas'ev and Stesmans, 2000).", "The quick quench leaves defects in some films, such as molecules of water, or silicon with under four anions."], "this_stack": {"electron_barrier_ev": 2.391, "hole_barrier_ev": 4.075, "r2scan_gap_at_one_k_point_ev": 2.453}, "mean_of_all_stacks": {"electron_barrier_ev": 2.734, "hole_barrier_ev": 3.732, "percent_with_a_gap": 100.0}, "partly_crystallised": false, "strongest_bragg_peak_of_the_cations": 0.146, "closest_pair_across_without_hydrogen": {"atoms": "S–O", "angstrom": 2.94}, "hydrogens_on_no_anion": 0, "oxygens_with_two_or_more_hydrogens": 0, "silicons_with_under_four_anions": 0, "quench_ps": 15.0, "structure_from_learned_potential": {"lattice_angstrom": [[10.97, 0.0, 0.0], [-5.485, 9.5, 0.0], [0.0, 0.0, 24.6]], "sites_fractional": [["W", 0.1812, 0.6646, 0.0617], ["S", 0.8472, 0.3313, 0.9976], ["S", 0.8475, 0.3312, 0.1242], ["W", 0.3474, 0.9977, 0.0627], ["S", 0.0147, 0.6654, 0.9984], ["S", 0.014, 0.6646, 0.1247], ["W", 0.1807, 0.1649, 0.0619], ["S", 0.8483, 0.8314, 0.9979], ["S", 0.8469, 0.8311, 0.1251], ["W", 0.3472, 0.4976, 0.0616], ["S", 0.0144, 0.1644, 0.9979], ["S", 0.0134, 0.1651, 0.1251], ["W", 0.515, 0.8313, 0.0622], ["S", 0.1811, 0.4992, 0.9979], ["S", 0.1803, 0.498, 0.1251], ["W", 0.5138, 0.3314, 0.0614], ["S", 0.1821, 0.9981, 0.999], ["S", 0.1806, 0.9985, 0.1258], ["W", 0.6804, 0.6646, 0.0613], ["S", 0.3471, 0.3307, 0.9979], ["S", 0.3483, 0.3316, 0.1252], ["W", 0.8474, 0.998, 0.0615], ["S", 0.5137, 0.6648, 0.9982], ["S", 0.5141, 0.6639, 0.1254], ["W", 0.6813, 0.1643, 0.0616], ["S", 0.3491, 0.8326, 0.9996], ["S", 0.3473, 0.8308, 0.1257], ["W", 0.8471, 0.4977, 0.0612], ["S", 0.5127, 0.1627, 0.9991], ["S", 0.5155, 0.1658, 0.125], ["W", 0.0142, 0.8318, 0.0619], ["S", 0.6809, 0.4979, 0.9977], ["S", 0.6802, 0.4978, 0.1244], ["W", 0.0143, 0.3313, 0.0612], ["S", 0.6804, 0.9977, 0.9981], ["S", 0.6814, 0.9986, 0.1253], ["O", 0.9689, 0.8227, 0.4751], ["O", 0.4804, 0.3053, 0.6861], ["O", 0.2045, 0.7497, 0.8972], ["Si", 0.3903, 0.0285, 0.5865], ["O", 0.417, 0.7007, 0.6245], ["O", 0.1998, 0.5268, 0.6868], ["O", 0.819, 0.4664, 0.2283], ["O", 0.8054, 0.6485, 0.871], ["O", 0.7088, 0.9427, 0.2961], ["Be", 0.5823, 0.0368, 0.3673], ["Be", 0.0088, 0.9434, 0.7093], ["O", 0.3506, 0.006, 0.851], ["Be", 0.9175, 0.0152, 0.801], ["O", 0.5719, 0.5903, 0.4734], ["Be", 0.156, 0.7837, 0.5627], ["Be", 0.4584, 0.5684, 0.3147], ["Be", 0.3153, 0.29, 0.3442], ["O", 0.2868, 0.9939, 0.6392], ["O", 0.7813, 0.0507, 0.5082], ["O", 0.9624, 0.5021, 0.3797], ["O", 0.2909, 0.808, 0.4443], ["O", 0.7111, 0.8418, 0.4354], ["Be", 0.5312, 0.2376, 0.3148], ["O", 0.7868, 0.7286, 0.2991], ["Be", 0.7466, 0.9253, 0.7116], ["O", 0.5356, 0.232, 0.25], ["O", 0.6209, 0.9329, 0.6794], ["Si", 0.4494, 0.4288, 0.4841], ["O", 0.6948, 0.4144, 0.5997], ["O", 0.6778, 0.0633, 0.4152], ["Be", 0.5355, 0.8612, 0.29], ["Si", 0.754, 0.554, 0.8117], ["O", 0.3333, 0.8547, 0.7177], ["Be", 0.2749, 0.4046, 0.5814], ["Si", 0.3511, 0.7602, 0.3912], ["O", 0.718, 0.3459, 0.4228], ["Be", 0.2704, 0.7705, 0.7735], ["Si", 0.248, 0.6123, 0.6306], ["O", 0.5893, 0.479, 0.8037], ["O", 0.9413, 0.1911, 0.3145], ["Be", 0.9417, 0.2545, 0.8061], ["O", 0.2962, 0.9372, 0.5347], ["O", 0.7878, 0.6575, 0.5515], ["O", 0.7513, 0.1677, 0.2415], ["O", 0.45, 0.1982, 0.5848], ["Be", 0.592, 0.1193, 0.2625], ["O", 0.1948, 0.7319, 0.6276], ["O", 0.2738, 0.2988, 0.6253], ["O", 0.789, 0.005, 0.7664], ["Be", 0.8806, 0.4365, 0.7547], ["O", 0.4188, 0.2317, 0.3547], ["O", 0.7692, 0.1689, 0.6053], ["O", 0.4597, 0.8807, 0.3516], ["Be", 0.9204, 0.8209, 0.8728], ["O", 0.9487, 0.3344, 0.5431], ["Si", 0.1335, 0.2187, 0.6633], ["O", 0.7894, 0.199, 0.8269], ["Be", 0.8068, 0.0989, 0.2844], ["Be", 0.0927, 0.4888, 0.4008], ["Si", 0.5775, 0.2587, 0.7173], ["Si", 0.7749, 0.0131, 0.442], ["Be", 0.5994, 0.3005, 0.5586], ["Be", 0.7487, 0.3077, 0.8465], ["O", 0.4936, 0.9508, 0.2495], ["O", 0.8509, 0.9022, 0.8501], ["O", 0.637, 0.8346, 0.5805], ["Be", 0.9404, 0.781, 0.3177], ["O", 0.8092, 0.6111, 0.6599], ["O", 0.0725, 0.0493, 0.6564], ["Be", 0.0206, 0.9547, 0.6058], ["O", 0.3056, 0.2535, 0.8099], ["Si", 0.1554, 0.1869, 0.7833], ["O", 0.519, 0.2187, 0.7805], ["O", 0.2057, 0.6397, 0.362], ["O", 0.6558, 0.3119, 0.8894], ["Be", 0.7838, 0.1878, 0.5358], ["Be", 0.464, 0.3241, 0.8021], ["O", 0.4283, 0.6843, 0.4205], ["Be", 0.2199, 0.413, 0.4367], ["Be", 0.8185, 0.7085, 0.7069], ["O", 0.1029, 0.354, 0.3928], ["O", 0.5956, 0.1448, 0.3275], ["Be", 0.0876, 0.4886, 0.5298], ["O", 0.3708, 0.4248, 0.5379], ["O", 0.0498, 0.8381, 0.5801], ["O", 0.8531, 0.6781, 0.7675], ["O", 0.5414, 0.9914, 0.7846], ["Si", 0.198, 0.8701, 0.8592], ["Be", 0.3727, 0.1279, 0.4006], ["O", 0.8218, 0.4506, 0.8133], ["O", 0.1521, 0.1578, 0.3584], ["Be", 0.7124, 0.6117, 0.3451], ["Be", 0.5404, 0.8635, 0.6203], ["Be", 0.066, 0.6263, 0.3397], ["Be", 0.0239, 0.7253, 0.7565], ["Be", 0.6865, 0.7935, 0.2911], ["Be", 0.6384, 0.0785, 0.6434], ["O", 0.1702, 0.2661, 0.7251], ["O", 0.1137, 0.6503, 0.5286], ["O", 0.2326, 0.0168, 0.424], ["O", 0.0192, 0.2502, 0.6374], ["Be", 0.7691, 0.9419, 0.5529], ["Be", 0.8436, 0.5476, 0.2793], ["Be", 0.9251, 0.7789, 0.4178], ["O", 0.99, 0.6736, 0.3012], ["O", 0.6638, 0.2244, 0.5205], ["O", 0.3324, 0.3716, 0.4371], ["Si", 0.5995, 0.2466, 0.4647], ["O", 0.5668, 0.5676, 0.6156], ["O", 0.0165, 0.5863, 0.7348], ["O", 0.1963, 0.4958, 0.5817], ["Be", 0.1221, 0.0145, 0.3863], ["O", 0.3482, 0.4214, 0.3159], ["Be", 0.81, 0.4584, 0.6562], ["Si", 0.8048, 0.4788, 0.3849], ["O", 0.746, 0.3776, 0.7139], ["Be", 0.5161, 0.9669, 0.7211], ["O", 0.5813, 0.6132, 0.3667], ["O", 0.029, 0.1855, 0.8204], ["Si", 0.0256, 0.1953, 0.3665], ["O", 0.9933, 0.3728, 0.7635], ["O", 0.1652, 0.5158, 0.4646], ["O", 0.0516, 0.0176, 0.7673], ["O", 0.5377, 0.3427, 0.494], ["Si", 0.5771, 0.6865, 0.4231], ["Be", 0.2013, 0.6718, 0.4786], ["O", 0.0001, 0.872, 0.3683], ["O", 0.2481, 0.6244, 0.7848], ["O", 0.0729, 0.8894, 0.8825], ["O", 0.0758, 0.8343, 0.7034], ["O", 0.9326, 0.0888, 0.4169], ["O", 0.5073, 0.985, 0.6009], ["Be", 0.541, 0.6825, 0.5984], ["Be", 0.7006, 0.0602, 0.795], ["O", 0.1533, 0.798, 0.798], ["Be", 0.3077, 0.9605, 0.4646], ["O", 0.9355, 0.4415, 0.6392], ["O", 0.4691, 0.1046, 0.4423], ["Si", 0.7098, 0.5691, 0.6055], ["O", 0.7268, 0.4666, 0.3265], ["O", 0.521, 0.7087, 0.2834], ["O", 0.8371, 0.8543, 0.6976], ["Si", 0.2178, 0.8533, 0.6751], ["Si", 0.9262, 0.3099, 0.6097], ["O", 0.5694, 0.1191, 0.6914], ["Si", 0.9232, 0.8041, 0.5357], ["Be", 0.4665, 0.0695, 0.8095], ["O", 0.9085, 0.937, 0.5621], ["Be", 0.4087, 0.2772, 0.6323], ["Si", 0.125, 0.5248, 0.744], ["O", 0.8118, 0.6252, 0.4022], ["H", 0.8882, 0.5136, 0.2006], ["H", 0.6045, 0.3161, 0.2316], ["H", 0.487, 0.9243, 0.2121], ["H", 0.8053, 0.2692, 0.2399], ["H", 0.5985, 0.2341, 0.9127], ["H", 0.7506, 0.8485, 0.8463], ["H", 0.7759, 0.589, 0.9033], ["H", 0.2494, 0.7028, 0.8807]]}, "structure_after_r2scan": {"lattice_angstrom": [[10.97, 0.0, 0.0], [-5.485, 9.5, 0.0], [0.0, 0.0, 24.6]], "sites_fractional": [["W", 0.2237, 0.6347, 0.0621], ["S", 0.8903, 0.3021, 0.998], ["S", 0.8912, 0.3015, 0.1256], ["W", 0.3902, 0.9678, 0.0625], ["S", 0.056, 0.6342, 0.9988], ["S", 0.0573, 0.6349, 0.126], ["W", 0.2241, 0.135, 0.0622], ["S", 0.8908, 0.8022, 0.9987], ["S", 0.8907, 0.8022, 0.126], ["W", 0.3907, 0.4686, 0.0621], ["S", 0.0576, 0.1348, 0.9981], ["S", 0.0575, 0.1358, 0.1259], ["W", 0.5581, 0.8021, 0.0626], ["S", 0.2242, 0.4689, 0.998], ["S", 0.2235, 0.4679, 0.1258], ["W", 0.5569, 0.3021, 0.0617], ["S", 0.2247, 0.9684, 0.9987], ["S", 0.2239, 0.9685, 0.1264], ["W", 0.7236, 0.6353, 0.0624], ["S", 0.3901, 0.3017, 0.9981], ["S", 0.391, 0.302, 0.1259], ["W", 0.8908, 0.9692, 0.0622], ["S", 0.5574, 0.6356, 0.9984], ["S", 0.5572, 0.6349, 0.1263], ["W", 0.7244, 0.1351, 0.0621], ["S", 0.3916, 0.8018, 0.9988], ["S", 0.3903, 0.8007, 0.126], ["W", 0.8901, 0.4682, 0.0624], ["S", 0.5563, 0.1336, 0.9989], ["S", 0.5578, 0.1357, 0.1255], ["W", 0.0577, 0.802, 0.0623], ["S", 0.7246, 0.4698, 0.9983], ["S", 0.7227, 0.4681, 0.1258], ["W", 0.0574, 0.3018, 0.0617], ["S", 0.724, 0.9683, 0.9983], ["S", 0.7246, 0.9693, 0.1264], ["O", 0.9455, 0.8235, 0.4749], ["O", 0.4667, 0.3028, 0.6862], ["O", 0.2096, 0.758, 0.8974], ["Si", 0.3816, 0.031, 0.5861], ["O", 0.4038, 0.6998, 0.6251], ["O", 0.1849, 0.5268, 0.6846], ["O", 0.8647, 0.4576, 0.2366], ["O", 0.8041, 0.6556, 0.8714], ["O", 0.6913, 0.9546, 0.2985], ["Be", 0.5684, 0.0448, 0.3659], ["Be", 0.0081, 0.9514, 0.7081], ["O", 0.3492, 0.0123, 0.8505], ["Be", 0.9154, 0.0215, 0.7993], ["O", 0.5702, 0.6007, 0.4657], ["Be", 0.1395, 0.7899, 0.5637], ["Be", 0.4431, 0.5761, 0.3108], ["Be", 0.2967, 0.295, 0.3386], ["O", 0.2801, 0.9981, 0.6393], ["O", 0.763, 0.0542, 0.5061], ["O", 0.9463, 0.5093, 0.3791], ["O", 0.2798, 0.8175, 0.4453], ["O", 0.694, 0.8527, 0.4292], ["Be", 0.5023, 0.2364, 0.3149], ["O", 0.7765, 0.7478, 0.2972], ["Be", 0.7426, 0.9285, 0.7094], ["O", 0.5066, 0.2307, 0.2515], ["O", 0.6161, 0.9351, 0.6766], ["Si", 0.4521, 0.4624, 0.4953], ["O", 0.6806, 0.4238, 0.6051], ["O", 0.6657, 0.0797, 0.4139], ["Be", 0.5192, 0.8691, 0.2892], ["Si", 0.7501, 0.5597, 0.8126], ["O", 0.328, 0.8567, 0.7166], ["Be", 0.2843, 0.4322, 0.5812], ["Si", 0.3368, 0.7671, 0.392], ["O", 0.6936, 0.3643, 0.4222], ["Be", 0.2676, 0.7734, 0.773], ["Si", 0.2361, 0.617, 0.6297], ["O", 0.5857, 0.4833, 0.8044], ["O", 0.9284, 0.2015, 0.3146], ["Be", 0.935, 0.2586, 0.8048], ["O", 0.2819, 0.9431, 0.5349], ["O", 0.7711, 0.6581, 0.5539], ["O", 0.7308, 0.1744, 0.2424], ["O", 0.4434, 0.2012, 0.5851], ["Be", 0.5709, 0.1232, 0.2611], ["O", 0.1826, 0.7363, 0.6271], ["O", 0.2704, 0.3085, 0.6193], ["O", 0.7855, 0.0092, 0.7645], ["Be", 0.8724, 0.4406, 0.7555], ["O", 0.4018, 0.245, 0.3569], ["O", 0.7594, 0.1691, 0.603], ["O", 0.4462, 0.8874, 0.3529], ["Be", 0.9198, 0.828, 0.8729], ["O", 0.9371, 0.3393, 0.5414], ["Si", 0.1305, 0.2268, 0.6595], ["O", 0.783, 0.2011, 0.8256], ["Be", 0.7904, 0.1109, 0.2848], ["Be", 0.0789, 0.4977, 0.4], ["Si", 0.5698, 0.261, 0.7162], ["Si", 0.759, 0.023, 0.4395], ["Be", 0.5939, 0.3126, 0.5623], ["Be", 0.737, 0.3057, 0.8455], ["O", 0.4716, 0.954, 0.2499], ["O", 0.8526, 0.911, 0.8493], ["O", 0.6129, 0.8252, 0.573], ["Be", 0.9289, 0.7946, 0.3159], ["O", 0.8238, 0.6226, 0.6615], ["O", 0.0708, 0.0577, 0.654], ["Be", 0.003, 0.9596, 0.6051], ["O", 0.3028, 0.2624, 0.8078], ["Si", 0.1537, 0.1961, 0.7805], ["O", 0.5125, 0.2208, 0.779], ["O", 0.1906, 0.6485, 0.3628], ["O", 0.6271, 0.2928, 0.884], ["Be", 0.771, 0.1934, 0.5341], ["Be", 0.4618, 0.3282, 0.8028], ["O", 0.4106, 0.6841, 0.4188], ["Be", 0.1975, 0.4213, 0.4446], ["Be", 0.8186, 0.7163, 0.7077], ["O", 0.0961, 0.3647, 0.3944], ["O", 0.5711, 0.1493, 0.3269], ["Be", 0.0708, 0.4964, 0.5295], ["O", 0.4284, 0.5168, 0.5538], ["O", 0.0335, 0.8443, 0.5795], ["O", 0.8495, 0.6845, 0.7687], ["O", 0.5366, 0.9939, 0.783], ["Si", 0.1981, 0.8754, 0.8595], ["Be", 0.3581, 0.1432, 0.404], ["O", 0.8154, 0.454, 0.8147], ["O", 0.1396, 0.1685, 0.3581], ["Be", 0.702, 0.624, 0.3393], ["Be", 0.5291, 0.8575, 0.6173], ["Be", 0.0535, 0.6377, 0.3395], ["Be", 0.0205, 0.7313, 0.7576], ["Be", 0.6729, 0.8072, 0.2902], ["Be", 0.6296, 0.077, 0.6417], ["O", 0.169, 0.2738, 0.7213], ["O", 0.0941, 0.6573, 0.5293], ["O", 0.2178, 0.0258, 0.4249], ["O", 0.0129, 0.2538, 0.6342], ["Be", 0.7472, 0.9409, 0.5501], ["Be", 0.8501, 0.5474, 0.2779], ["Be", 0.9088, 0.7893, 0.4162], ["O", 0.9814, 0.6883, 0.3007], ["O", 0.6598, 0.2445, 0.5206], ["O", 0.3001, 0.381, 0.4672], ["Si", 0.5861, 0.2683, 0.4679], ["O", 0.5889, 0.6098, 0.6345], ["O", 0.0086, 0.5908, 0.7353], ["O", 0.1865, 0.5025, 0.5791], ["Be", 0.1098, 0.0242, 0.3858], ["O", 0.3314, 0.4282, 0.312], ["Be", 0.8069, 0.4648, 0.6579], ["Si", 0.7894, 0.4902, 0.3821], ["O", 0.7376, 0.3827, 0.7145], ["Be", 0.5113, 0.9693, 0.7195], ["O", 0.5661, 0.619, 0.3614], ["O", 0.0267, 0.1942, 0.8173], ["Si", 0.0133, 0.2064, 0.3666], ["O", 0.9834, 0.3755, 0.762], ["O", 0.144, 0.5267, 0.4648], ["O", 0.0505, 0.0264, 0.7654], ["O", 0.5275, 0.363, 0.5018], ["Si", 0.5641, 0.6952, 0.4173], ["Be", 0.1824, 0.6824, 0.4793], ["O", 0.9876, 0.8842, 0.3676], ["O", 0.2416, 0.6254, 0.783], ["O", 0.0723, 0.8938, 0.8825], ["O", 0.0729, 0.8416, 0.7046], ["O", 0.9192, 0.1003, 0.4166], ["O", 0.4969, 0.9845, 0.5992], ["Be", 0.5226, 0.6668, 0.5938], ["Be", 0.6956, 0.0621, 0.7936], ["O", 0.1518, 0.8019, 0.7984], ["Be", 0.2947, 0.9712, 0.466], ["O", 0.9251, 0.4406, 0.6383], ["O", 0.4542, 0.1248, 0.4473], ["Si", 0.7088, 0.5842, 0.6127], ["O", 0.7214, 0.4813, 0.3216], ["O", 0.5061, 0.7185, 0.2809], ["O", 0.8382, 0.8622, 0.6961], ["Si", 0.212, 0.858, 0.6754], ["Si", 0.9162, 0.3106, 0.6078], ["O", 0.5641, 0.1225, 0.6897], ["Si", 0.9035, 0.8061, 0.5361], ["Be", 0.465, 0.0749, 0.8092], ["O", 0.8878, 0.9391, 0.5622], ["Be", 0.3989, 0.2755, 0.6321], ["Si", 0.1158, 0.5272, 0.7429], ["O", 0.7982, 0.6381, 0.3978], ["H", 0.9485, 0.501, 0.2148], ["H", 0.4758, 0.2687, 0.2227], ["H", 0.458, 0.9227, 0.2127], ["H", 0.785, 0.278, 0.2392], ["H", 0.5751, 0.2142, 0.9078], ["H", 0.7515, 0.8614, 0.8488], ["H", 0.7822, 0.5997, 0.9045], ["H", 0.2419, 0.7011, 0.8797]]}, "definitions": "The barrier for holes is the channel's valence edge less the insulator's, and that for electrons is the insulator's conduction edge less the channel's. By our own rule, the glass's valence edge passes over one filled level for every 20 anions, which in oxides usually puts it 0.2 to 0.7 eV under the highest, and with nitrogen can put it further. Its conduction edge passes over up to as many empty levels that are spread over fewer than ten atoms.", "run_times": ["r²SCAN and HSE06 on the channel in our DFT code, 2 runs (3 to 12 atoms): 22 to 28 s each on 16 vCPUs (AMD EPYC, Intel Xeon).", "melt, quench and vibrations of the glass with PET-MAD, 6 runs (138 atoms): 3,272 to 3,628 s each on 4 vCPUs (AMD EPYC).", "r²SCAN relaxation of the glass in our DFT code, 6 runs (138 atoms): 117 to 315 s each on 16 vCPUs (AMD EPYC).", "levels of the glass in our DFT code, once with HSE06 and twice with dielectric-dependent PBE0, 6 runs (138 atoms): 166 to 280 s each on 16 vCPUs (AMD EPYC, Intel Xeon).", "melt and quench of the film with PET-MAD, 16 runs (159 atoms): 1,668 to 4,202 s each on 4 vCPUs (AMD EPYC, Intel Xeon).", "relaxation of the sheet on the film with PET-MAD and D3, 16 runs (195 atoms): 290 to 954 s each on 4 vCPUs (AMD EPYC, Intel Xeon).", "r²SCAN+rVV10 relaxation of the stack in our DFT code, 16 runs (195 atoms): 58 to 148 s each on 16 vCPUs (AMD EPYC, Intel Xeon)."]}